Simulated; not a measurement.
{"formula": "AgV2S4", "space_group": "P3m1", "property": "electric field gradients and quadrupole couplings", "method": {"name": "r²SCAN+rVV10", "program": "dft", "known_error": "In our tests on 74 crystals, none a known magnet or with a U, 83 quadrupole couplings lay typically 10% from the measured ones, but small ones can be far off, and in four salts with nearly degenerate d orbitals Fe's Mössbauer splittings were mostly 1.6 to 3 times too large."}, "notes": ["The gradients are for atoms at rest. Vzz is the tensor's principal value of largest size. A coupling is the size of eQVzz/h, for the isotope's tabulated quadrupole moment Q (Stone, IAEA, INDC(NDS)-0833, 2021). A site's number counts its element's sites in the structure's order.", "The gradients are those of the magnetic state, whose order, uneven filling of the orbitals or slight distortion can give a site a gradient or an asymmetry that the structure's symmetry forbids. Where it makes a site's atoms differ, the largest is given. An NQR line leaves out the hyperfine field of that order, which would split it.", "The remaining notes are on the crystal's structure and ground state.", "Without a U, r²SCAN+rVV10 can turn an insulating sulfide or selenide with moments into a metal, as r²SCAN did GaV₄S₈ in our tests, though most such metals had no gap in HSE06 either.", "r²SCAN+rVV10 can give a metal moments that are too large, or that the real one lacks, and can choose the wrong order."], "caution": "Some of these results are doubtful; see the notes after them.", "structure": {"cell": {"a": 3.227, "c": 13.176}, "sites": [["Ag", "1a", 0, 0, 0], ["V", "1a", 0, 0, 0.2622], ["V", "1b", "1/3", "2/3", 0.7069], ["S", "1a", 0, 0, 0.5989], ["S", "1a", 0, 0, 0.8168], ["S", "1b", "1/3", "2/3", 0.15], ["S", "1b", "1/3", "2/3", 0.3702]], "relaxed_in": "r²SCAN+rVV10", "starting_structure": "a calculated one, made by putting other elements into a structure from the Materials Project or the Crystallography Open Database and relaxing it with the learned potential PET-OMat"}, "values": {"sites": {"Ag": {"Vzz_1e21_V_per_m2": -11.0, "asymmetry": 0.17}, "V1": {"Vzz_1e21_V_per_m2": -3.5, "asymmetry": 0.12, "Vzz_axis": "along c", "isotope": "51V", "quadrupole_coupling_size_MHz": 4.41, "highest_NQR_line_MHz": 0.943}, "V2": {"Vzz_1e21_V_per_m2": -4.82, "asymmetry": 0.08, "Vzz_axis": "along c", "isotope": "51V", "quadrupole_coupling_size_MHz": 6.06, "highest_NQR_line_MHz": 1.3}, "S1": {"Vzz_1e21_V_per_m2": -3.55, "asymmetry": 0.19, "isotope": "33S", "quadrupole_coupling_size_MHz": 5.96, "highest_NQR_line_MHz": 3.0}, "S2": {"Vzz_1e21_V_per_m2": 2.73, "asymmetry": 0.02, "isotope": "33S", "quadrupole_coupling_size_MHz": 4.58, "highest_NQR_line_MHz": 2.29}, "S3": {"Vzz_1e21_V_per_m2": 2.52, "asymmetry": 0.19, "isotope": "33S", "quadrupole_coupling_size_MHz": 4.22, "highest_NQR_line_MHz": 2.12}, "S4": {"Vzz_1e21_V_per_m2": -4.02, "asymmetry": 0.1, "isotope": "33S", "quadrupole_coupling_size_MHz": 6.74, "highest_NQR_line_MHz": 3.38}}}, "ground_state": {"method": "r²SCAN+rVV10", "program": "dft", "energy_above_hull_meV_per_atom": 36, "magnetic_order": "antiferromagnetic"}, "notes_on_the_results": {"notes": ["By Löwdin's projections, V1's d orbitals hold 3.86 electrons, and dxy + dx²−y² − (dxz + dyz)/2 − dz² is −0.04, with z along the axis of Vzz; V2's d orbitals hold 3.85 electrons, and dxy + dx²−y² − (dxz + dyz)/2 − dz² is −0.11, with z along the axis of Vzz. These counts move charge from anions to cations, so they compare only between sites with like neighbours, and to about 0.03 electron. A positive imbalance makes Vzz more positive, but uneven p orbitals, which aren't counted, often outweigh it.", "At Ag, S1, S2, S3 and S4, a coarser mesh of k-points may change the gradient by up to a quarter, or by 0.04 × 10²¹ V/m² where it is small.", "The remaining notes are on the crystal's structure and ground state.", "In its magnetic order, a distortion strains the crystal by up to 0.6% and shifts atoms by up to 0.05 Å, which is averaged out in the structure that is given."]}, "run_times": {"this_property": ["r²SCAN+rVV10 single point with electric field gradients, 2 runs (14 atoms, spin-polarised): 2.1 min (360 k-points) and 5.2 min (810 k-points) on 16 vCPUs (AMD EPYC).", "r²SCAN+rVV10 single point (14 atoms, 360 k-points, spin-polarised): 3.3 min on 16 vCPUs (Intel Xeon).", "Together these used 2.8 vCPU-hours."]}}